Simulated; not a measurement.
{"formula": "NaCaVF6", "space_group": "P4_2nm", "property": "core-level binding energy in X-ray photoemission", "of": {"line": "Na 1s"}, "method": {"name": "r²SCAN+U (U = 1 eV on V) without the valence electrons' spin–orbit coupling, with a core electron taken out of one atom in a supercell of 72 atoms, and the valence electrons relaxed (ΔSCF)", "program": "dft", "known_error": "We have set no line with a U against a measurement. Without one, r²SCAN's own energies in crystals with a gap were usually too high, by up to 1.3 eV for a 1s line and 3.8 for others."}, "notes": ["The spins were started in the crystal's ferromagnetic order.", "Counted from the valence band's top, an energy tells as much of that top as of the atom's charge, and a spectrum that is counted from the Fermi level would lie higher.", "The energies are the calculation's own, with no measured line to set their scale. In the supercell, the DFT code's search for a lower state of the electrons was off. Satellites, vibrations and surfaces are left out.", "The remaining notes are on the crystal's structure and ground state.", "In our tests on five chlorides and bromides, the gap in r²SCAN with a U was up to 1.5 eV too narrow. We have tested no fluoride, whose gap may be several eV too narrow.", "r²SCAN+U can choose the wrong magnetic order, or give one to a crystal that really has none."], "caution": "The crystal's structure or ground state is in some doubt; see the notes after the results.", "structure": {"cell": {"a": 4.98, "c": 10.007}, "sites": [["Na", "2a", 0, 0, 0], ["Ca", "2a", 0, 0, 0.3326], ["V", "2a", 0, 0, 0.6666], ["F", "4c", 0.1838, 0.1838, 0.5194], ["F", "4c", 0.1857, 0.1857, 0.8124], ["F", "4c", 0.2253, 0.2253, 0.1691]], "relaxed_in": "r²SCAN+U (U = 1 eV on V)", "starting_structure": "a calculated one from the Alexandria database"}, "values": {"binding_energy_from_the_valence_band_top_eV": 1070.59, "counted_from": "the valence band's top"}, "ground_state": {"method": "r²SCAN+U", "program": "dft", "energy_above_hull_meV_per_atom": 21, "magnetic_order": "ferromagnetic", "kind_of_order_is_decided_in_this_method": false}, "notes_on_the_results": {"notes": ["The same calculation in plain r²SCAN gives 1071.16 eV.", "The hole leaves the supercell charged. The DFT code adds 0.92 eV for its periodic images, with the electrons' permittivity of 2.2 to 2.3 that it gives in PBEsol+U.", "The remaining notes are on the crystal's structure and ground state.", "The magnetic order is undecided, since the lowest states are too close to rank with confidence."]}, "run_times": {"this_property": ["r²SCAN+U single point (18 atoms, 32 k-points, spin-polarised): 12 s on 4 vCPUs (AMD EPYC).", "PBEsol+U DFPT permittivity and Born charges with their ground state (18 atoms, 64 k-points, 64-point k-mesh for the field's response in a reduced basis, spin-polarised): 1.8 min on 16 vCPUs (AMD EPYC).", "pydefect, image-charge correction: 2 s on 4 vCPUs (Intel Xeon).", "r²SCAN+U ΔSCF core-level binding energy from a ground state and a core-hole run (72 atoms, 8 k-points, spin-polarised): 4.9 min on 16 vCPUs (Intel Xeon).", "r²SCAN single point (18 atoms, 32 k-points, spin-polarised): 16 s on 4 vCPUs (AMD EPYC).", "r²SCAN ΔSCF core-level binding energy from a ground state and a core-hole run (72 atoms, 8 k-points, spin-polarised): 2.9 min on 16 vCPUs (AMD EPYC).", "Together these used 2.6 vCPU-hours."]}}